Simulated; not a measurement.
{"formula": "Sc6Cu2Al", "space_group": "Immm", "property": "magnetic ordering temperature, exchange couplings and magnons", "method": {"name": "r²SCAN linear response, with a classical Monte Carlo", "program": "The DFT code and UppASD 6.0.2"}, "notes": ["The spins are turned slightly, with all the electrons free to relax, and the energy is mapped on E = −Σ J e·e over pairs of unit vectors, so a positive J favours parallel spins.", "The response is on a k-mesh of 256 points, with 192 empty bands and a smearing of 0.1 eV.", "The model leaves out anisotropy, which can hold a collinear order against a small gain.", "The Curie–Weiss temperature is much rougher than an ordering temperature, and can have the wrong sign where couplings compete.", "A coupling's neighbours are the number of such pairs that an atom of its first site has, on average.", "An element's sites are numbered as they come in the structure."], "caution": "Some of these results are doubtful; see the notes after them.", "structure": {"cell": {"a": 8.839, "b": 8.983, "c": 9.316}, "sites": [["Sc", "8l", 0, 0.2132, 0.1796], ["Sc", "8m", 0.2947, 0, 0.2371], ["Sc", "8n", 0.3161, 0.2806, 0], ["Cu", "4e", 0.1414, 0, 0], ["Cu", "4i", 0, 0, 0.3719], ["Al", "2b", 0, 0.5, 0.5], ["Al", "2d", 0.5, 0, 0.5]], "relaxed_in": "r²SCAN", "starting_structure": "a calculated one from the Alexandria database"}, "values": {"curie_temperature_K": null, "mean_field_temperature_K": null, "curie_weiss_temperature_K": 8.7, "model_keeps_the_order": false, "magnon_bandwidth_meV": null, "mean_spins_with_what_they_induce_μB": {"Sc1": 0.09, "Sc3": 0.14}, "chief_couplings": [{"pair": "Sc3–Sc3", "distance_Å": 3.25, "neighbours": 1, "J_meV": 0.18}, {"pair": "Sc3–Sc3", "distance_Å": 3.94, "neighbours": 1, "J_meV": 0.16}, {"pair": "Sc3–Sc3", "distance_Å": 4.83, "neighbours": 2, "J_meV": -0.22}, {"pair": "Sc3–Sc3", "distance_Å": 5.11, "neighbours": 1, "J_meV": 1.13}, {"pair": "Sc3–Sc3", "distance_Å": 7.84, "neighbours": 4, "J_meV": 0.15}, {"pair": "Sc3–Sc3", "distance_Å": 7.84, "neighbours": 4, "J_meV": 0.0}, {"pair": "Sc1–Sc3", "distance_Å": 3.31, "neighbours": 2, "J_meV": 0.17}, {"pair": "Sc1–Sc3", "distance_Å": 3.4, "neighbours": 2, "J_meV": 0.07}, {"pair": "Sc1–Sc3", "distance_Å": 5.16, "neighbours": 2, "J_meV": 0.18}, {"pair": "Sc1–Sc1", "distance_Å": 3.35, "neighbours": 1, "J_meV": -0.11}, {"pair": "Sc1–Sc1", "distance_Å": 3.83, "neighbours": 1, "J_meV": 0.17}]}, "ground_state": {"method": "r²SCAN", "program": "dft", "energy_above_hull_meV_per_atom": 31, "magnetic_order": "ferromagnetic", "kind_of_order_is_decided_in_this_method": false}, "notes_on_the_results": {"notes": ["No d or f shell in it has a moment of over 0.25 μB, so the model takes the atoms with the largest moments for its spins. Such moments needn't act as rigid spins, so its temperatures may be far off.", "In this calculation it is a metal.", "All of one atom's couplings add up to: Sc1 +1.03, Sc3 +2.88 meV. The model fades them out between 7 and 14 Å, and each sum is of the faded ones, though the chief couplings are given whole. Couplings that aren't listed change these sums markedly.", "Cooled in UppASD, the model ends in a spiral with a period of about 28 Å, 0.03 meV per spin below this order. That gain is 2.6% of the cooled state's energy. In that state the Sc3–Sc3 pairs at 4.83 Å that are parallel in this order have a mean cosine of +0.50, and the Sc3–Sc3 pairs at 7.84 Å that are parallel in this order have a mean cosine of +0.50.", "In a classical Monte Carlo (UppASD) the cooled state orders at 5.5 K, against 8.9 K in mean field. Since that state isn't the collinear order that was calculated, neither of its temperatures is given as a value. Couplings from small turns may not hold so far from the calculated order, so they suggest only that turning some spins would lower it. Moments this small change their size as they turn, which the model leaves out, so the temperatures may be wrong by a factor of two or more.", "The remaining notes are on the crystal's structure and ground state.", "The magnetic order is undecided, since the lowest states are too close to rank with confidence. DFT often gives a metal weak moments that the real one lacks, so this one's may not be real."]}, "run_times": {"this_property": ["r²SCAN single point (18 atoms, 45 k-points, spin-polarised, light settings): 20 s on 4 vCPUs (AMD EPYC).", "r²SCAN single point with exchange couplings (18 atoms, 256 k-points, spin-polarised): 1.8 h on 16 vCPUs (AMD EPYC).", "UppASD, classical Heisenberg Monte Carlo temperature scan with the model's ground state (8 spins and 964 couplings per cell, supercells of some thousands of spins): 55 s on 16 vCPUs (AMD EPYC).", "Together these used 29 vCPU-hours."]}}